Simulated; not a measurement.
{"film": "amorphous InGaZnO₄ of low density (5.24 g/cm³)", "defect": "one H in an oxygen vacancy", "method": "Plane-wave PAW DFT in VASP 6.6.1, with the potentials In_d, Ga_d_GW, Zn, O and H, at 450 eV, in a periodic amorphous cell of about 72 metal atoms, made self-consistent at the one k-point (¼, ¼, ¼). Each run begins with a rough one in PBEsol, which in a charged cell gives a BRMIX warning, as it starts from neutral atoms. Every run is a single point at a structure that r²SCAN relaxed in our DFT code, in a cell that a learned potential had quenched. A defect's structure is a minimum from a search about one site. It needn't be the lowest there, nor its charge the stable one. The cell has one defect for about 100 O, and a uniform background cancels any charge. Its O are matched to the perfect film's by the least movement, which also names any vacant site, and a distance from the defect is from the nearest of that site and its H. r²SCAN and LAK are meta-GGAs, and HSE06 is a screened hybrid. A hyperfine coupling, as ESR or ENDOR sees it, is between the cell's one unpaired electron and a nucleus, with the atoms at rest, scalar relativity and no spin–orbit coupling. It has an isotropic (Fermi contact) part and a dipolar one, and its principal values include both. The core's polarisation is included for O, and left out for the metals. The nuclear g-factors are 5.586 for ¹H, −0.758 for ¹⁷O, 1.231 for ¹¹⁵In, 1.344 for ⁶⁹Ga and 0.350 for ⁶⁷Zn, from PySCF's table. An atom's spin is that within its own sphere, so the atoms' spins add up to less than one, and H's small sphere holds only about 37% of a neutral H atom's. The spread is the share of the atoms over which the spin lies, by the participation ratio of their spins' sizes. The pattern's standard deviation is that in field of all the ESR lines together, resolved splittings included, from the couplings of all the cell's In, Ga and H, taken as those isotopes, over all directions, at a g of 2 and in a much greater field. It isn't one line's width, and where one nucleus gives most of it, ESR may see separate lines. In, Ga and Zn count as bonded to O within 2.65, 2.35 and 2.5 Å, and to H within 2.45, 2.2 and 2.25, and H to O within 1.3.", "film's_making": "The film is modelled by 8 cubic, periodic and stoichiometric cells of 168 atoms, with no surface and no hydrogen of their own. A learned potential cooled each from a melt, at 10 K/ps from 1,900 to 700 K, in a swollen box that it then released, which left it less dense, with wider voids. r²SCAN relaxed the cells to zero pressure, though a cube keeps a shear stress of about 1 GPa, and aged them: it put a vacancy (neutral, and +2) or a proton at each O, or a hydride beside each metal atom, relaxed, undid that and relaxed again, and kept any form that was over 0.04 eV lower with no O–O or metal–metal bond. A wider search can still find lower ones. A sputtered or ALD film isn't made so, and its structure may differ.", "known_errors": "Such a form is almost never the stable one, and many sites have none. Of about 2,100, 99% lay over the mean of the two neighbouring charges in HSE06, and a neutral H atom by 1.7 to 3.2 eV. In eight small radicals in r²SCAN, each element's largest principal values were on average within 3% of those of PySCF with all electrons. In another, whose spin lies in a p orbital of O, r²SCAN's isotropic part there was 50% too large, and HSE06's 4%. At a Zn with spin in its d shell, the core's term that is left out can exceed the isotropic coupling. In six defects' cells in r²SCAN, four k-points moved the largest isotropic coupling by at most 3%, though in three the gap closed, so a larger cell, which wasn't tried, might not hold the electron so. LAK's and HSE06's values are at r²SCAN's structure, and would differ at their own. No second code has repeated a film.", "lab_check": "Against the largest principal values at ten nuclei, of interstitial Zn in ZnSe, H in CaF₂, muonium in MgO and the radicals ZnH, GaO and InO, HSE06's median miss was 5%, with eight within 30%, which passes our bars of 15% and three quarters. r²SCAN's was 5%, and LAK's 6%. But the only Ga and In among them, in GaO and InO, were 46 and 68% too small in HSE06, 30 and 44% in r²SCAN, and 10 and 12% in LAK. We found no measured coupling of a vacancy, or in a film.", "series": "Hyperfine couplings: single H atoms in oxygen vacancies in amorphous InGaZnO₄ of low density (5.24 g/cm³)", "cell": {"name": "cell 5, site 109", "atoms_with_no_defect": "In24 Ga24 Zn24 O96", "side_Å": 13.19, "film's_density_g/cm³": 5.24}, "charge": "0", "hydrogen_is": "H on metal", "metals_about_the_vacant_site_in_the_perfect_film": "Ga2Zn", "atoms_within_4_Å_of_the_defect_or_described_below,_by_their_numbers_in_this_cell,_xyz_in_Å": "the vacant site: 0.26 -0.11 0.40; H 167: 0.00 0.00 0.00; Ga 27: 1.04 1.36 0.15; Zn 67: -0.97 -1.26 -0.70; O 101: 1.78 0.26 1.71; Ga 33: 2.18 -1.27 0.70; O 77: 0.99 1.68 -1.73; O 140: 2.17 -1.08 -1.17; Zn 54: 0.87 -0.05 -2.56; O 87: 1.18 -2.62 1.39; O 113: -2.70 -0.97 0.15; O 132: 0.01 2.82 0.71; O 118: -0.97 -0.61 -2.69; O 93: -2.41 1.81 -0.92; Ga 26: -3.01 0.83 0.52; O 147: -2.11 1.27 2.04; O 146: -0.38 -2.99 -1.15; Zn 62: -0.58 2.41 2.46; O 116: 2.64 2.32 0.31; Zn 63: -2.39 0.74 -2.48; Zn 58: -1.26 3.32 -0.73; Ga 43: 2.35 0.99 3.32; In 16: 4.97 -1.63 1.58; In 6: -6.39 0.77 -0.64; In 15: 5.19 -4.26 3.62; O 137: 3.94 -3.45 2.18", "about_this_form": ["In r²SCAN this form's highest filled level lies over the conduction edge or within 0.3 eV of it, so in a larger cell the band may take its electrons."], "electrons": "one more than O²⁻, OH⁻, H⁻ and H₂ need", "spin's_spread": {"r²SCAN": 0.052, "LAK": 0.051, "HSE06": 0.046}, "atom_with_the_most_spin_in_its_sphere": {"r²SCAN": "Ga 33", "LAK": "Ga 33", "HSE06": "Ga 33"}, "nuclei,_which_are_any_H_and_the_atoms_with_the_most_spin_or_contact_density": [{"nucleus": "¹H of atom 167", "neighbours_(and_how_many_O_each_metal_has)": "Ga at 1.72 Å (4 O), Zn at 1.74 Å (3 O); nearest O at 2.48 and 2.61 Å", "spin_in_s,_p_and_d": {"r²SCAN": "0.003 0.000 0.000", "LAK": "0.002 0.000 0.000", "HSE06": "0.002 0.000 0.000"}, "isotropic_coupling_MHz": {"r²SCAN": 10.9, "LAK": 9.6, "HSE06": 8.1}, "principal_values_MHz": {"r²SCAN": [9.8, 10.1, 12.8], "LAK": [8.5, 8.8, 11.6], "HSE06": [6.9, 7.3, 10.1]}}, {"nucleus": "⁶⁹Ga of atom 33", "neighbours": "O at 1.81, 1.87 and 1.87 Å; nearest metal Ga at 2.92 Å", "from_the_defect_Å": 2.26, "in_the_perfect_film": "O at 1.81, 1.85, 1.88 and 1.88 Å; nearest metal Ga at 2.95 Å", "moved_from_there_Å": 0.43, "spin_in_s,_p_and_d": {"r²SCAN": "0.051 0.070 0.013", "LAK": "0.053 0.071 0.012", "HSE06": "0.053 0.075 0.014"}, "isotropic_coupling_MHz": {"r²SCAN": 980, "LAK": 1010, "HSE06": 995}, "principal_values_MHz": {"r²SCAN": [928, 930, 1082], "LAK": [952, 954, 1123], "HSE06": [939, 942, 1103]}}, {"nucleus": "¹¹⁵In of atom 16", "neighbours": "O at 2.01, 2.05, 2.18 and 2.28 Å; nearest metal Ga at 2.94 Å", "from_the_defect_Å": 5.08, "in_the_perfect_film": "O at 2.00, 2.06, 2.15, 2.20 and 2.33 Å; nearest metal Zn at 3.15 Å", "moved_from_there_Å": 0.17, "spin_in_s,_p_and_d": {"r²SCAN": "0.049 0.051 0.019", "LAK": "0.049 0.056 0.017", "HSE06": "0.059 0.055 0.021"}, "isotropic_coupling_MHz": {"r²SCAN": 1495, "LAK": 1454, "HSE06": 1628}, "principal_values_MHz": {"r²SCAN": [1429, 1440, 1616], "LAK": [1385, 1392, 1585], "HSE06": [1556, 1563, 1764]}}, {"nucleus": "¹⁷O of atom 137", "neighbours_(and_how_many_O_each_metal_has)": "Zn at 2.02 Å (4 O), In at 2.07 Å (6 O), Zn at 2.14 Å (5 O), In at 2.18 Å (4 O)", "from_the_defect_Å": 5.28, "in_the_perfect_film": "Zn at 2.02 Å (4 O), In at 2.07 Å (6 O), Zn at 2.10 Å (4 O), In at 2.15 Å (5 O)", "moved_from_there_Å": 0.11, "spin_in_s,_p_and_d": {"r²SCAN": "0.008 0.073 0.000", "LAK": "0.007 0.075 0.000", "HSE06": "0.008 0.073 0.000"}, "isotropic_coupling_MHz": {"r²SCAN": -67.0, "LAK": -68.3, "HSE06": -70.7}, "principal_values_MHz": {"r²SCAN": [-52.8, -52.9, -95.2], "LAK": [-54.7, -54.8, -95.3], "HSE06": [-56.0, -56.1, -99.9]}}, {"nucleus": "¹⁷O of atom 101", "neighbours_(and_how_many_O_each_metal_has)": "Ga at 1.86 Å (4 O), Ga at 1.87 Å (3 O), Ga at 2.04 Å (4 O)", "from_the_defect_Å": 2.04, "in_the_perfect_film": "Ga at 1.87 Å (4 O), Ga at 1.88 Å (4 O), In at 2.20 Å (5 O)", "moved_from_there_Å": 1.41, "spin_in_s,_p_and_d": {"r²SCAN": "0.006 0.063 0.000", "LAK": "0.006 0.069 0.000", "HSE06": "0.006 0.061 0.000"}, "isotropic_coupling_MHz": {"r²SCAN": -50.9, "LAK": -54.4, "HSE06": -49.1}, "principal_values_MHz": {"r²SCAN": [-38.1, -38.4, -76.4], "LAK": [-41.5, -41.7, -79.8], "HSE06": [-36.3, -36.8, -74.3]}}, {"nucleus": "¹¹⁵In of atom 6", "neighbours": "O at 2.07, 2.08, 2.14, 2.15 and 2.22 Å; nearest metal Zn at 2.98 Å", "from_the_defect_Å": 6.47, "in_the_perfect_film": "O at 2.08, 2.09, 2.13, 2.14 and 2.23 Å; nearest metal Zn at 2.97 Å", "moved_from_there_Å": 0.07, "spin_in_s,_p_and_d": {"r²SCAN": "0.003 0.001 0.001", "LAK": "0.002 0.001 0.001", "HSE06": "0.002 0.001 0.001"}, "isotropic_coupling_MHz": {"r²SCAN": 85.8, "LAK": 66.0, "HSE06": 63.6}, "principal_values_MHz": {"r²SCAN": [84.0, 84.5, 89.0], "LAK": [64.0, 64.6, 69.5], "HSE06": [61.5, 62.1, 67.2]}}, {"nucleus": "¹¹⁵In of atom 15", "neighbours": "O at 2.06, 2.07, 2.17, 2.18, 2.32 and 2.42 Å; nearest metal Zn at 2.97 Å", "from_the_defect_Å": 7.2, "in_the_perfect_film": "O at 2.05, 2.07, 2.17, 2.19, 2.34 and 2.42 Å; nearest metal Zn at 3.02 Å", "moved_from_there_Å": 0.03, "spin_in_s,_p_and_d": {"r²SCAN": "0.003 0.001 0.000", "LAK": "0.002 0.001 0.000", "HSE06": "0.002 0.001 0.000"}, "isotropic_coupling_MHz": {"r²SCAN": 81.2, "LAK": 60.8, "HSE06": 67.1}, "principal_values_MHz": {"r²SCAN": [79.3, 79.7, 84.7], "LAK": [59.0, 59.2, 64.2], "HSE06": [65.0, 65.3, 71.0]}}], "ESR_pattern's_standard_deviation_mT": {"whole": {"r²SCAN": 159.1, "LAK": 155.2, "HSE06": 172.3}, "without_the_nucleus_that_adds_most": {"r²SCAN": 41.3, "LAK": 41.6, "HSE06": 41.1}}, "run_times": ["r²SCAN single point with spin, and hyperfine couplings, in VASP (168 atoms): 2,007 s on 16 vCPUs (AMD EPYC).", "LAK single point with spin, and hyperfine couplings, in VASP (168 atoms): 2,001 s on 16 vCPUs (AMD EPYC).", "HSE06 single point with spin, and hyperfine couplings, in VASP (168 atoms): 3,532 s on 32 vCPUs (AMD EPYC)."]}